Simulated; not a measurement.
{"formula": "NbPtGa", "space_group": "F-43m", "property": "Seebeck coefficient against doping and temperature", "of": {"carriers": "holes"}, "method": {"name": "Boltzmann equation at a constant relaxation time, on r²SCAN's bands with spin–orbit coupling", "program": "The DFT code and BoltzTraP2 26.3.1", "known_error": "In our tests on 18 doped crystals with gaps under 1 eV in r²SCAN, it missed 76 measured coefficients by 24 μV/K in the median, and nine in ten by under 100."}, "notes": ["BoltzTraP2 interpolated the bands from 188 k-points that symmetry leaves distinct, and misses further points near the edges by about 1 meV.", "In an intermetallic compound of a transition metal, HSE06 can make the gap far too wide.", "The undoped values hang on the gap, and the coefficient above all on the assumption that electrons and holes have the same relaxation time. At 300 K they hold only for a perfect crystal, since a real one's defects can outnumber so few carriers. At 300 K the coefficient can be tens of μV/K off, since the sums count no state over 18 kT from the Fermi level.", "Each mass is that of one parabolic band with as many holes and the same conductivity or Seebeck coefficient. Those are of the holes alone, and count the undoped crystal's own among them.", "While one sign of carrier conducts, the coefficient depends on how the relaxation time changes with energy, and not on its length. The second set of values has scattering in proportion to the density of states, which in doped crystals missed measurements by more, nearly always falling short, and sometimes had the wrong sign.", "The highest power factor is sought among the dopings of 10¹⁷ to 10²¹ per cm³ that give the coefficient the carriers' own sign, and leave the Fermi level within 0.5 eV of the gap.", "Doping only moves the Fermi level in the static crystal's bands, which is crude at 10²¹ per cm³. Phonon drag and polarons are left out, and whether the crystal can be so doped or so heated isn't calculated.", "The remaining notes are on the crystal's structure and ground state.", "In an intermetallic compound, boride, carbide or silicide of a transition metal, the gap in r²SCAN can be too wide as well as too narrow.", "With spin–orbit coupling a gap in r²SCAN is usually too narrow, so it needn't be nearer the real one than the gap without."], "caution": "Some of these results are doubtful; see the notes after them.", "values": {"net_doping_per_cm3": [1e+18, 1e+19, 1e+20, 1e+21], "seebeck_coefficient_microvolt_per_K": {"300 K": [460, 278, 163, 59], "600 K": [584, 438, 258, 104], "900 K": [44, 417, 315, 141]}, "seebeck_coefficient_with_scattering_by_density_of_states_microvolt_per_K": {"300 K": [343, 156, 29, 30], "600 K": [397, 290, 124, 54], "900 K": [-204, 191, 194, 74]}, "conductivity_over_relaxation_time_1e18_per_ohm_m_s": {"300 K": [0.1, 0.96, 8.0, 63], "600 K": [0.079, 0.75, 7.1, 59], "900 K": [0.39, 0.72, 6.2, 53]}, "undoped_seebeck_coefficient_microvolt_per_K": {"300 K": -210, "600 K": -103, "900 K": -49}, "undoped_seebeck_coefficient_with_scattering_by_density_of_states_microvolt_per_K": {"300 K": -289, "600 K": -316, "900 K": -248}, "undoped_conductivity_over_relaxation_time_1e18_per_ohm_m_s": {"300 K": 2.7e-05, "600 K": 0.029, "900 K": 0.4}, "undoped_carriers_of_each_sign_per_cm3": {"300 K": 110000000000000.0, "600 K": 1.5e+17, "900 K": 2.5e+18}, "fermi_level_below_the_valence_band_top_eV": {"300 K": [-0.06, 0.0, 0.08, 0.23], "600 K": [-0.22, -0.1, 0.03, 0.22], "900 K": [-0.32, -0.22, -0.04, 0.19]}, "conductivity_mass_in_electron_masses": {"300 K": [0.28, 0.29, 0.35, 0.45], "600 K": [0.37, 0.38, 0.4, 0.48], "900 K": [0.45, 0.45, 0.46, 0.53]}, "seebeck_mass_in_electron_masses": {"300 K": [0.77, 0.86, 1.5, 2.0], "600 K": [1.5, 1.5, 1.7, 1.9], "900 K": [1.7, 1.7, 1.8, 1.9]}, "highest_power_factor_over_relaxation_time_1e10_W_per_m_K2_s": {"300 K": 27, "600 K": 70, "900 K": 110}, "doping_at_that_power_factor_per_cm3": {"300 K": 3e+20, "600 K": 5e+20, "900 K": 8e+20}, "seebeck_coefficient_at_that_power_factor_microvolt_per_K": {"300 K": 112, "600 K": 143, "900 K": 160}, "gap_of_these_bands_eV": 0.59}, "structure": {"cell": {"a": 6.027}, "sites": [["Nb", "4a", 0, 0, 0], ["Pt", "4c", 0.25, 0.25, 0.25], ["Ga", "4b", 0.5, 0.5, 0.5]], "relaxed_in": "r²SCAN", "starting_structure": "a calculated one from the Alexandria database"}, "ground_state": {"method": "r²SCAN", "program": "dft", "energy_above_hull_meV_per_atom": 0, "magnetic_order": "none"}, "notes_on_the_results": {"notes": ["The undoped crystal's own electrons and holes change the coefficient by 10 μV/K or more up to 10¹⁸ per cm³ at 600 K and up to 10¹⁹ at 900 K, and the second set's often at heavier doping and lower temperature too. Those values hang on the gap, and on giving electrons and holes the same relaxation time. HSE06 gives these bands a gap of 0.92 eV.", "The bands have a gap of 0.59 eV, against a gap of 0.72 eV without spin–orbit coupling.", "Within 0.3 eV of their top, the valence bands have maxima at X (3 valleys) and at W (6 valleys, in one spin–orbit branch, 0.09 eV lower). Valleys with a barrier of under 15 meV between them count as one. Where the coupling parts the spins, a valley that is named for a point may lie beside it."]}, "run_times": {"this_property": ["r²SCAN+SOC single point with band energies, 4 runs (3 atoms, 7×7×7 k-mesh): from 13 s (bands at 23 k-points) to 23 s (bands at 94 k-points) on 4 vCPUs (Intel Xeon), summing to 70 s.", "BoltzTraP2, band interpolation and Boltzmann transport (3 atoms, 10 bands, 188 irreducible k-points): 22 s on 4 vCPUs (AMD EPYC).", "BoltzTraP2, band interpolation and search for valleys (3 atoms, 10 bands, 188 irreducible k-points): 29 s on 4 vCPUs (AMD EPYC).", "Together these used 8.1 vCPU-minutes."]}}